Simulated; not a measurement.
{"compound": "Ti(C5H12N3)2(C5H5)Cl", "formula": "C15H29ClN6Ti", "g_per_mol": 376.8, "ligands_with_charges_guessed_from_their_bond_lengths": {"C5H12N3": "CN(C)C(=[N-])N(C)C, bound by 1 N", "C5H5": "c1cc[cH-]c1, bound by 5 C", "Cl": "[Cl-], bound by 1 Cl"}, "crystal": "The start is a measured structure (at 293 K, Zhang et al., 2009, doi:10.1039/b817776g; COD 7000679). As it's used here, it's in P2_1/c and is made of molecules, with 4 C15H29ClN6Ti in a primitive cell.", "method": "Plane-wave PAW DFT in VASP 6.6.1, at 520 eV, without spin–orbit coupling. rev-vdW-DF2 relaxed the crystal, with its cell and in its starting symmetry unless a mode at Γ proved clearly unstable, and the free molecule. r²SCAN-D4, r²SCAN+rVV10 and, in all but the dearest crystals, PBE0-D4 are single points on those structures. The compound is taken to stay this crystal and to evaporate whole: melting, other crystal forms, the loss of a ligand and decomposition weren't calculated, so a value doesn't show that it can be sublimed. Each molecule is in a cube that keeps it over 9 Å from its images, with a dipole correction. The crystal's k-mesh is 2×2×1 for its energies, in a primitive cell of 8.2×13.7×16.3 Å, and repeats over at least 10.5 Å for its relaxation. PBE0's exact exchange is cut off at 7 Å in both phases. No larger or smaller molecule was tried in the vapour. Its vibrations weren't calculated, so it has no vapour pressure, and the crystal's stability is untested.", "known_errors": ["In a check against measurements, rev-vdW-DF2 met our marks for enthalpies and temperatures, but missed our mark for changes between like compounds. They're mostly halides, carbonyls, cyclopentadienyls and β-diketonates, with no amide or alkoxide. Some vibrations, single points and gases' shapes were redone after its first scores.", "On 69 measured crystals the enthalpy's mean error was 13% in rev-vdW-DF2, 13% in r²SCAN-D4, 19% in r²SCAN+rVV10 and 11% in PBE0-D4, with biases of +8%, +3%, +17% and +3%. Part of that is the measurements', as two of one compound differ by 13% on average, in the 39 that have several. In rev-vdW-DF2 the change between 92 like pairs was off by 14 kJ/mol (81% of its mean size), with the right sign in 40 of the 53 changes of 10 kJ/mol or more.", "On 29, the kelvins at which a measured pressure is reached were off by 8%, 12%, 8% and 12%, in that order of methods, and the pressures by a mean 1.0, 1.6, 1.0 and 1.7 powers of ten. For the 16 metal-organics, hypothetical packings included, log10 of the calculated pressure over the measured one averaged +1.2, +1.9, +0.1 and +2.4, and 9 M(acac)3's entropies of sublimation were 12 to 20% too high, which r²SCAN+rVV10's high enthalpies offset.", "Hypothetical packings were off by 24% in 25 enthalpies and 15% in 6 temperatures, in rev-vdW-DF2. The worst temperature, ZrBr4's, was off by -44%.", "A second DFT program, our DFT code, repeated 44 early crystals' static energies on the same structures. It differed by a mean 1.5% in r²SCAN+rVV10, but was always lower in rev-vdW-DF2: by 4 to 7% for compounds with carbon, and by up to 18% for halides.", "In small crystals, 680 eV (six tested) or finer grids (five) moved the static energies by 0.6% at most. Another 3 Å on the least vacuum and the mesh's least repeat (eleven) moved them by up to 0.3%, or 2% in SbI3. A larger cell for the vibrations moved six crystals' entropies by up to 1.6%, and their lowest optical modes by up to 7%, but in 39 whose first cell had forces of over 0.04 eV/Å it moved the entropy by up to 6%, and in 17 of those a low mode by 10 to 58%. ", "For a random 30 early molecules of over 35 atoms, a longer search of the gas's shapes, from another seed, gained at most 0.6 kJ/mol (0.3% of the static energy). "], "spin": {"net_unpaired_electrons": "0", "about": "No other spin of the crystal's own molecule was calculated."}, "sublimation": [{"change": "Ti(C5H12N3)2(C5H5)Cl, crystal → Ti(C5H12N3)2(C5H5)Cl, gas", "static_energy_kJ_per_mol": {"rev-vdW-DF2": 168.2, "r²SCAN-D4": 150.1, "r²SCAN+rVV10": 174.0, "PBE0-D4": 139.8, "range": "34.2 kJ/mol, 22% of their mean size"}, "enthalpy_at_298_K_kJ_per_mol_guessed_as_2RT_less": {"rev-vdW-DF2": 163.2, "r²SCAN-D4": 145.1, "r²SCAN+rVV10": 169.1, "PBE0-D4": 134.9, "range": "34.2 kJ/mol, 22% of their mean size"}}], "parts_of_the_first_static_energy_kJ_per_mol": {"parting_the_rigid_molecules_in_rev-vdW-DF2": 185.1, "their_relaxing_in_the_gas_in_rev-vdW-DF2": -16.9, "the_D4_term_of_r²SCAN-D4": 87.6, "the_D4_term_of_PBE0-D4": 144.9}, "in_rev-vdW-DF2": {"mean_bonds_Å": {"measured": {"Ti–Cl": 2.37, "Ti–N": 1.813, "Ti–C": 2.385}, "relaxed_crystal": {"Ti–Cl": 2.39, "Ti–N": 1.838, "Ti–C": 2.416}, "gas": {"Ti–Cl": 2.336, "Ti–N": 1.848, "Ti–C": 2.412}}, "crystal": {"density_g_per_cm3": 1.372, "short_contacts_between_molecules_Å": {"C···H": 2.61, "N···H": 2.53, "H···H": 2.08, "Ti···C": 4.35}, "space_group": "P2_1/c", "hall_symbol": "-P 2ybc", "cell_Å_and_degrees": [8.163, 13.687, 18.14, 90.0, 115.81, 90.0], "fractional_sites": "Ti 0.1034 0.2555 0.1093; Cl 0.8038 0.2546 0.1020; N 0.2294 0.3352 0.1977; N 0.0768 0.3240 0.0177; N 0.5331 0.3567 0.2941; N 0.2957 0.3705 0.3341; N 0.2011 0.3764 0.9288; N 0.8937 0.4038 0.8945; C 0.3492 0.3536 0.2723; C 0.0584 0.3666 0.9504; C 0.5979 0.3633 0.2312; C 0.6750 0.3396 0.3766; C 0.1074 0.3486 0.3159; C 0.3777 0.4482 0.3944; C 0.3665 0.3215 0.9757; C 0.2330 0.4683 0.8961; C 0.8437 0.4111 0.8073; C 0.7517 0.4265 0.9195; C 0.3118 0.1308 0.1934; C 0.3389 0.1438 0.1217; C 0.1342 0.0938 0.1695; C 0.1781 0.1116 0.0536; C 0.0514 0.0820 0.0828; H 0.4832 0.3792 0.1720; H 0.6626 0.2945 0.2257; H 0.7003 0.4220 0.2474; H 0.6175 0.3146 0.4179; H 0.7565 0.4063 0.4024; H 0.7682 0.2823 0.3744; H 0.0601 0.2846 0.2757; H 0.0156 0.4103 0.2845; H 0.0975 0.3337 0.3735; H 0.4266 0.4202 0.4576; H 0.2764 0.5064 0.3851; H 0.4924 0.4816 0.3876; H 0.3336 0.2476 0.9881; H 0.4458 0.3165 0.9399; H 0.4530 0.3566 0.0349; H 0.1173 0.5184 0.8787; H 0.2607 0.4550 0.8425; H 0.3533 0.5055 0.9432; H 0.9393 0.3688 0.7921; H 0.8401 0.4877 0.7875; H 0.7064 0.3799 0.7728; H 0.8001 0.4090 0.9846; H 0.6287 0.3822 0.8843; H 0.7152 0.5047 0.9084; H 0.4077 0.1506 0.2554; H 0.4605 0.1736 0.1193; H 0.0681 0.0811 0.2093; H 0.1535 0.1133 0.9897; H 0.9124 0.0582 0.0455"}, "gas": {"Ti(C5H12N3)2(C5H5)Cl": {"search": "The learned potential OrbMol-v2 relaxed 48 shaken starts, with any groups turned, and no other isomer tried. DFT relaxed the shape that it has in the crystal's start, and the potential's lowest. The first ended lower, by 5.9 kJ/mol. One ring was then turned halfway to its next atom and it was relaxed again, which gained under 0.3 kJ/mol, if anything.", "ligand_atoms_at_bonding_distance": "Ti has 5 C and 1 Cl and 2 N", "dipole_D": 6.33, "structure_Å": "Ti 0.900 -0.497 -0.391; Cl 1.279 -2.382 0.936; N 0.757 0.826 0.885; N -0.829 -0.762 -1.002; N -0.441 2.592 1.874; N 1.327 1.565 3.039; N -2.745 0.067 -2.104; N -2.890 -1.857 -0.762; C 0.562 1.619 1.877; C -2.082 -0.848 -1.275; C -1.388 2.542 0.774; C -0.163 3.939 2.360; C 2.496 0.695 3.012; C 0.678 1.638 4.345; C -1.917 0.983 -2.867; C -4.025 0.631 -1.688; C -3.898 -2.501 -1.597; C -2.296 -2.733 0.238; C 3.246 -0.512 -1.007; C 2.757 0.795 -1.241; C 2.572 -1.399 -1.892; C 1.767 0.718 -2.256; C 1.668 -0.639 -2.670; H -1.628 1.497 0.542; H -0.982 3.011 -0.146; H -2.302 3.082 1.067; H 0.694 3.928 3.041; H -1.038 4.350 2.889; H 0.075 4.615 1.514; H 3.041 0.838 2.071; H 2.222 -0.373 3.087; H 3.150 0.965 3.856; H 1.295 2.215 5.054; H 0.535 0.622 4.760; H -0.304 2.114 4.257; H -1.059 0.444 -3.285; H -2.519 1.400 -3.689; H -1.533 1.820 -2.251; H -4.502 -0.017 -0.945; H -4.701 0.746 -2.551; H -3.879 1.631 -1.232; H -4.129 -1.878 -2.467; H -4.823 -2.681 -1.026; H -3.525 -3.479 -1.960; H -1.679 -2.151 0.931; H -1.643 -3.499 -0.220; H -3.106 -3.236 0.788; H 3.965 -0.804 -0.245; H 3.041 1.693 -0.699; H 2.690 -2.479 -1.917; H 1.180 1.551 -2.637; H 0.978 -1.036 -3.411"}}}, "run_times": ["r²SCAN single point on a molecule, to choose its spin, in VASP (52 atoms): 121 s on 16 vCPUs (AMD EPYC).", "rev-vdW-DF2 relaxation of a crystal and its cell in VASP (208 atoms): 1,731 s on 32 vCPUs (AMD EPYC).", "single points on a crystal, up to r²SCAN+rVV10, in VASP (208 atoms): 622 s on 32 vCPUs (AMD EPYC).", "single points on a crystal, up to PBE0, in VASP (208 atoms): 4,028 s on 32 vCPUs (AMD EPYC).", "rev-vdW-DF2 single point on a molecule in its crystal's shape, in VASP (52 atoms): 197 s on 16 vCPUs (Intel Xeon).", "a search of a molecule's shapes, with the learned potential OrbMol-v2 (52 atoms): 485 s on 8 vCPUs (AMD EPYC).", "rev-vdW-DF2 relaxation of a molecule in VASP, 3 runs (52 atoms): 1,867 to 3,572 s each on 16 vCPUs (AMD EPYC, Intel Xeon).", "single points on a molecule, up to r²SCAN+rVV10, in VASP (52 atoms): 659 s on 16 vCPUs (AMD EPYC).", "single points on a molecule, up to PBE0, in VASP (52 atoms): 516 s on 16 vCPUs (AMD EPYC)."]}